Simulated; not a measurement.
{"formula": "K3SmGa3B12S12I", "space_group": "P6_322", "property": "the gap and the moments in a hybrid functional", "method": {"name": "a hybrid functional, starting from the crystal as relaxed in r²SCAN", "program": "dft", "settings": {"hybrid": "r2SCANh"}, "run_in": "r²SCANh", "as_run": ["The DFT code calculated the crystal as relaxed in r²SCAN, with no atom moved, in r²SCANh, which has 10% exact exchange at every range, with the rest of exchange and correlation from r²SCAN."], "in_general": "Bands and any moments are made self-consistent in the hybrid from the ground state's magnetic order, with atoms held and without spin–orbit coupling. The less a crystal screens, the more exact exchange it needs. In our tests against 125 nonmagnetic solids' measured gaps, HSE06 was mostly nearer where PBE0 gave under 5 eV, which averaged 0.5 too wide. PBE0 was nearer above. Beyond 6.5 eV both fell short. The DFT code gives the levels and the moments, and our own scripts find the band edges among them.", "caveats": ["The 4f electrons of Sm are held in the core, so these bands lack their levels, some of which may really lie inside a gap.", "Spin–orbit coupling, which is left out, may narrow this gap. In our tests on 207 iodides, pooled over methods from PBE and r²SCAN to hybrids and G₀W₀, it took 0.2 eV off the gap in the median, and up to 0.5.", "Our PAW files hold the 4f electrons of Sm in the core, as those of a trivalent ion, so its 4f moments and levels are left out unless a method treats that shell by name."]}, "notes": ["The DFT code calculated the crystal as relaxed in r²SCAN, with no atom moved, in r²SCANh, which has 10% exact exchange at every range, with the rest of exchange and correlation from r²SCAN.", "The 4f electrons of Sm are held in the core, so these bands lack their levels, some of which may really lie inside a gap."], "structure": {"cell": {"a": 12.94, "c": 9.311}, "sites": [["K", "6g", 0.782, 0, 0], ["Sm", "2c", "1/3", "2/3", 0.25], ["Ga", "6g", 0.4601, 0, 0], ["B", "12i", 0.2047, 0.5365, 0.7842], ["B", "12i", 0.2527, 0.5889, 0.6064], ["S", "12i", 0.0671, 0.3936, 0.8212], ["S", "12i", 0.1589, 0.5072, 0.447], ["I", "2b", 0, 0, 0.25]], "relaxed_in": "r²SCAN", "starting_structure": "a measured one from the Crystallography Open Database"}, "values": {"band_gap_by_r²SCANh_in_eV": 3.4}, "notes_on_the_results": {"notes": ["Band gap (r²SCANh): 3.40 eV, direct, at Γ. Spin–orbit coupling, which is left out, may narrow this gap. In our tests on 207 iodides, pooled over methods from PBE and r²SCAN to hybrids and G₀W₀, it took 0.2 eV off the gap in the median, and up to 0.5. r²SCAN's own gap is 2.78 eV, and direct."]}, "run_times": {"this_calculation": ["r²SCANh single point with band energies (64 atoms, 2×2×2 k-mesh, bands at 3 k-points): 22 min on 32 vCPUs (Intel Xeon)."]}}